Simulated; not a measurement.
{"formula": "CsPbI2Br", "space_group": "Pnma", "property": "relaxed structure and ground state", "method": {"name": "vdW-DF3-opt2", "program": "VASP 6.6.1", "in_general": "The crystal is relaxed with density functional theory in VASP, a plane-wave PAW code, using vdW-DF3-opt2, a nonlocal van der Waals functional, with spin. DFT starts from a learned potential's guess (PET-MAD or PET-OMat) where that lies near the starting structure, and from the starting structure too where the guess goes far. A few collinear magnetic orders are tried wherever a moment survives, and the relaxation keeps the starting symmetry unless such an order lowers it. All this is at 0 K, for perfectly ordered crystals, without zero-point energy, spin–orbit coupling or a Hubbard U. VASP gives the energies, forces and stresses, and our own optimiser moves the atoms and the cell, with the stress corrected for the finite cutoff.", "caveats": ["Spin–orbit coupling, which is left out, may narrow this gap. In our tests on 186 insulators with lead, pooled over methods from PBE and r²SCAN to hybrids and G₀W₀, it took 0.3 eV off the gap in the median, and up to 1.4.", "The real perovskite has I and Br mixed. This is an ordered model of it."]}, "structure": {"cell": {"a": 9.036, "b": 11.617, "c": 8.416}, "sites": [["Cs", "4c", 0.0894, 0.25, 0.4987], ["Pb", "4a", 0, 0, 0], ["I", "8d", 0.1978, 0.5507, 0.6897], ["Br", "4c", 0.4796, 0.25, 0.5925]], "relaxed_in": "vdW-DF3-opt2", "starting_structure": "a guess, made by putting Br on a third of the I sites of the black orthorhombic CsPbI3 from the Crystallography Open Database", "before_relaxation": {"space_group": "Pnma", "cell": {"a": 8.708, "b": 12.264, "c": 8.427}, "sites": [["Cs", "4c", 0.0616, 0.25, 0.4799], ["Pb", "4a", 0, 0, 0], ["I", "8d", 0.1987, 0.5327, 0.6955], ["Br", "4c", 0.497, 0.25, 0.5646]]}}, "values": {"volume_Å3_per_atom": 44.17, "density_g_per_cm3": 5.07, "formation_energy_eV_per_atom": -1.121, "band_gap_eV": 1.85, "least_direct_gap_eV": 1.85, "magnetic_order": "none"}, "notes_on_the_results": {"notes": ["Relaxed CsPbI₂Br: space group Pnma, 20 atoms in the primitive cell, 44.17 Å³ per atom, 5.07 g/cm³", "Neighbours: Cs has 2 Br at 3.58 and 3.61 Å and 6 I (2 at 3.82, 2 at 3.97 and 2 at 3.98 Å). Pb has 2 Br at 3.01 Å and 4 I at 3.22 Å [PbBr₂I₄ octahedron]. I has 2 Pb at 3.22 Å (147° apart) and 3 Cs (1 at 3.82, 1 at 3.97 and 1 at 3.98 Å). Br has 2 Pb at 3.01 Å (149° apart) and 2 Cs at 3.58 and 3.61 Å.", "DFT ends in this structure both from the starting structure and from a learned potential's guess.", "Formation energy: −1.121 eV per atom, from bcc Cs (space group Im-3m), fcc Pb (space group Fm-3m), solid I₂ (space group Cmce) and solid Br₂ (space group Cmce).", "Magnetism: no moments survive from a start with parallel spins.", "Band gap (vdW-DF3-opt2): 1.85 eV, direct, at Γ. Spin–orbit coupling, which is left out, may narrow this gap. In our tests on 186 insulators with lead, pooled over methods from PBE and r²SCAN to hybrids and G₀W₀, it took 0.3 eV off the gap in the median, and up to 1.4."]}, "run_times": {"this_calculation": ["The learned potential PET-MAD, first guess at the structure, which DFT may not use (20 atoms): 11 s on 4 vCPUs (AMD EPYC).", "VASP, vdW-DF3-opt2 single point, 2 runs (20 atoms, 8 k-points, spin-polarised, light settings): 2.0 to 2.5 min each on 32 vCPUs (AMD EPYC).", "The learned potential PET-OMat, finite-difference Hessian to precondition DFT's relaxation, 3 runs (20 atoms): 9 to 10 s each on 4 vCPUs (AMD EPYC), summing to 29 s.", "VASP, vdW-DF3-opt2 relaxation, 3 runs (20 atoms): from 7.8 min (8 k-points, 6 steps) to 15 min (24 k-points, 3 steps) on 32 vCPUs, summing to 32 min.", "VASP, vdW-DF3-opt2 single point with band energies (20 atoms, 18 k-points, bands at 51 k-points): 6.6 min on 32 vCPUs (AMD EPYC).", "Together these used 23 vCPU-hours."]}}